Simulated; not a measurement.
{"formula": "Mg2CdSe3", "space_group": "Cc", "property": "second-order optical susceptibility", "method": {"name": "r²SCAN perturbation theory to third order, for the electrons at low frequency with the ions held, on the structure from r²SCAN+rVV10", "program": "The DFT code, with our own scripts for the figures over directions", "known_error": "In our tests on 17 crystals with gaps over 1.5 eV in r²SCAN, a main entry was typically 15% from the one measured with infrared light and at worst 3 times it, in NaNO₂, and small entries were far rougher."}, "notes": ["The response has local fields but no excitons, and keeps r²SCAN's own gap, which is about 2.5 eV on its k-mesh, though a mesh can miss the band edges.", "d is half of χ⁽²⁾, in Voigt's notation with x along a, y along b and z normal to both. Symmetry, and Kleinman's at low frequency, gives the entries that aren't listed, and all change sign in the inverted crystal.", "A powder's d is Kurtz and Perry's root mean square over orientations, which ignores phase matching. The largest d is a size, without its sign.", "Miller's ratio is the powder's d over the cube of the mean linear susceptibility.", "The remaining notes are on the crystal's structure and ground state.", "The gap in r²SCAN+rVV10 is typically 20 to 30% too narrow, by our tests."], "values": {"powder_d_pm_per_V": 7.69, "largest_d_with_pump_and_harmonic_polarised_alike_pm_per_V": 10.8, "light_polarised_for_that_d": "along z", "d_pm_per_V": {"d33": -10.8, "d12": -7.43, "d11": 7.3, "d32": 5.29, "d31": 5.1, "d13": 0.13}, "refractive_indices_for_light_polarised": {"along b": 2.194, "at θ = 83° from z and φ = 180° from x": 2.196, "at θ = 7° from z and φ = 0° from x": 2.2}, "miller_ratio_pm_per_V": 0.137}, "structure": {"cell": {"a": 7.327, "b": 12.691, "c": 7.33, "beta": 109.48}, "sites": [["Mg", "4a", 0, 0.0828, 0], ["Mg", "4a", 0.0017, 0.2488, 0.5], ["Cd", "4a", 0.0019, 0.415, 0.001], ["Se", "4a", 0.3707, 0.0874, 0.1184], ["Se", "4a", 0.373, 0.2552, 0.6287], ["Se", "4a", 0.385, 0.4168, 0.129]], "relaxed_in": "r²SCAN+rVV10", "starting_structure": "a calculated one from the Alexandria database"}, "ground_state": {"method": "r²SCAN+rVV10", "program": "dft", "energy_above_hull_meV_per_atom": 17, "magnetic_order": "none"}, "run_times": {"this_property": ["r²SCAN DFPT Raman tensors and χ⁽²⁾ with their ground state (12 atoms, 4×4×4 k-mesh, further k-points of its own for the field's response): 14 min on 16 vCPUs (AMD EPYC)."]}}